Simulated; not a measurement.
{"formula": "Ag2AuPSe4", "space_group": "I-4", "property": "band gap", "method": {"name": "HSE06, without phonons or spin–orbit coupling, but for the values that name the coupling", "program": "dft", "known_error": "In our tests on 80 compounds of Cu or Ag, HSE06 missed the measured gap by 0.35 eV on average, and was usually too narrow."}, "notes": ["The change that spin–orbit coupling makes to the gap is from HSE06 made self-consistent with it."], "structure": {"cell": {"a": 5.935, "c": 11.111}, "sites": [["Ag", "2a", 0, 0, 0], ["Ag", "2c", 0, 0.5, 0.25], ["Au", "2b", 0, 0, 0.5], ["P", "2d", 0, 0.5, 0.75], ["Se", "8g", 0.2172, 0.2775, 0.6348]], "relaxed_in": "r²SCAN+rVV10", "starting_structure": "a calculated one from the Alexandria database"}, "values": {"band_gap_eV": 0.84, "gap_type": "direct", "valence_top_at": "Γ", "conduction_bottom_at": "Γ", "least_direct_gap_eV": 0.84, "band_gap_with_spin_orbit_eV": 0.77, "least_direct_gap_with_spin_orbit_eV": 0.77}, "ground_state": {"method": "r²SCAN+rVV10", "program": "dft", "energy_above_hull_meV_per_atom": 106, "band_gap_eV": 0.24, "band_gap_with_spin_orbit_eV": 0.19, "magnetic_order": "none"}, "notes_on_the_results": {"notes": ["The coupling changes the ground state's gap by at most a third, and on average narrows its direct gaps by under a third of the least one, so the bands are taken not to be inverted by it."]}, "run_times": {"this_property": ["HSE06 single point with band energies, 2 runs (8 atoms, 75 k-points): 39 s (bands at 3 k-points) and 41 s (bands at 5 k-points) on 16 vCPUs (AMD EPYC).", "HSE06 single point (8 atoms, 75 k-points): 48 s on 16 vCPUs (AMD EPYC).", "HSE06+SOC single point with band energies, 2 runs (8 atoms, 75 k-points): 3.1 min (bands at 1 k-point) and 3.3 min (bands at 3 k-points) on 32 vCPUs (AMD EPYC).", "Together these used 4.0 vCPU-hours."]}}